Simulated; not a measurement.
{"material": "amorphous SiO₂/largely crystalline HfO₂ with an oxide layer of 75% Sm and 25% Rb", "family": "dipole layers between amorphous silica and largely crystalline hafnia", "design": {"dopant": "Rb", "codopant": "Sm", "share": 75}, "added_cations_1e14_per_cm2": {"Rb": 1.81, "Sm": 5.44}, "method": "Learned potentials made this structure. NEP89 quenched the two films, and PET-MAD relaxed them, and then, with every mass set to 25 u, melted the middle of the stack at 5000 K, held it at 3200 K for 4.5 ps, cooled it to 1400 K in 9 ps and then to 100 K, and relaxed it. r²SCAN in our DFT code at 500 eV (PAW, Γ point, dipole correction) then relaxed it for up to 12 steps, towards 0.12 eV/Å. Atoms tagged 0 stayed where the potentials put them, and those tagged 2 moved as one body. The undoped stacks' and crystalline oxides' values were calculated beforehand in our DFT code, with the same PAW files. A threshold shift is the vacuum step of a blank, which is the same stack with a layer of HfO₂, less this stack's. The learned potential is poor for open 4f shells, so it melted Y in place of Sm, and only the DFT relaxation tells the two apart. There Sm is trivalent, with its 4f electrons held in the core, so their levels are left out of the gap.", "check_against_measurements": "This method missed its check: for six elements, differences between mean shifts were 0.32 V off, where 0.25 was allowed and predicting no change gives 0.44. That supports a large change's direction, and not its size. The other quantities are unchecked. No measured shift was compared for Rb. No measured shift was compared for Sm.", "limits": "There is no silicon channel, gate metal or fixed charge, and the layer was put at the interface by hand. The potentials have no explicit long-range electrostatics. PET-MAD's energies favour large dipoles more than r²SCAN's do, so it probably exaggerates differences between layers. The slab's free faces can set its gap. The melt's height is fixed by an assumed volume for each oxide, which the added thickness mostly repeats.", "note": "This is one small glass. Its step scatters from glass to glass by 0.6 to 1.2 V, depending on the layer, so only the mean of many is a prediction. A state's shares are as our DFT code divides it among the atoms, and another division would give other shares.", "caution": "Some of these results are doubtful; see the notes after them.", "zero_of_the_shifts": "The blank only adds HfO₂ to HfO₂, which should shift nothing, yet its vacuum step lies 0.26 ± 0.05 V from that of the stack with no layer, for an unknown cause. So the zero of these shifts is unsure by about that much, and those from the blank were mostly more negative than the measured ones.", "threshold_shift_of_all_cells_V": {"mean": -0.799, "standard_error": 0.088, "cells": 126, "mean_from_the_stack_with_no_layer": -0.53}, "r2SCAN": {"vacuum_step_hafnia_less_silica_eV": -0.636, "slab_gap_eV": 4.103, "highest_filled_state_shares": {"O": 0.93, "Si": 0.0, "Hf": 0.05, "Sm": 0.02, "Rb": 0.0}, "lowest_empty_state_shares": {"O": 0.41, "Si": 0.0, "Hf": 0.58, "Sm": 0.0, "Rb": 0.0}, "threshold_shift_V": -0.787, "largest_force_left_eV_per_angstrom": 0.057, "dopants": {"Rb": {"effective_coordination_number": 7.86, "oxygen_bond_angstrom": 2.995, "share_of_its_oxygens_on_Si": 0.9, "share_of_its_oxygens_on_Hf": 0.1}, "Sm": {"effective_coordination_number": 5.29, "oxygen_bond_angstrom": 2.322, "share_of_its_oxygens_on_Si": 0.38, "share_of_its_oxygens_on_Hf": 0.62}}, "Si_O_Si_bridges": 42, "oxygens_on_one_Si": 12, "O_O_bonds": 0}, "structure_from_the_learned_potentials": {"cell_angstrom": [10.5, 10.5, 29.0], "elements": "O O Si O O O O O O Si Si O Si Si Si O O O Si O O O Si O O O Si Si O O Si O O O Si O Si O O Si O O O O O Si O Si O Si Si O O Si Si Si O O O O O Si O O O O Si Si O O O O Hf Hf O Hf O O Hf O Hf O O Hf Hf O Hf O Hf O O O O O O Hf O O O O O Hf O Hf O O Hf Hf O O Hf O O O O O O O O O Hf O O O O Hf O O Hf Hf Hf O O Hf O Hf Hf O O O O O Hf O Sm O Rb O Sm O O O O Sm O O Sm Rb Sm Sm O O", "tags": "100001000111110101000100000111101001000111011101100111001001000100101010111212121111222121222211111122111121212122212122121122121111222222221122111111111111111111", "positions_angstrom": [[5.694, 4.211, 10.085], [2.27, 1.735, 8.192], [4.449, 5.534, 5.995], [8.019, 7.15, 5.002], [8.524, 3.012, 6.227], [0.581, 4.522, 10.257], [5.318, 6.712, 5.254], [0.569, 9.319, 8.442], [6.514, 10.289, 7.492], [2.697, 0.75, 9.456], [9.528, 7.156, 14.209], [5.862, 8.642, 9.561], [0.136, 0.967, 11.273], [3.395, 2.143, 15.847], [6.81, 8.898, 8.31], [1.357, 0.412, 10.371], [5.598, 1.404, 5.629], [8.323, 9.088, 8.94], [6.651, 0.181, 5.894], [6.735, 7.722, 7.2], [9.37, 0.597, 7.646], [5.032, 2.199, 15.656], [8.494, 4.187, 7.339], [1.124, 5.967, 8.118], [9.398, 8.479, 6.693], [2.342, 7.92, 6.971], [1.857, 1.486, 6.604], [9.749, 3.646, 9.972], [3.785, 1.466, 10.37], [9.401, 8.0, 12.814], [8.503, 9.31, 12.553], [7.057, 4.287, 8.04], [7.038, 6.454, 10.661], [2.818, 5.676, 5.901], [5.484, 4.293, 8.384], [0.467, 2.342, 15.044], [4.62, 2.615, 6.127], [8.17, 0.663, 5.458], [8.886, 5.684, 6.923], [6.149, 7.779, 10.928], [9.828, 5.624, 13.909], [7.064, 8.837, 11.813], [1.88, 10.378, 6.373], [3.23, 5.095, 9.738], [9.815, 2.108, 10.453], [1.643, 5.588, 9.635], [4.791, 5.529, 7.59], [3.469, 6.065, 11.154], [4.648, 7.218, 11.306], [1.972, 9.331, 7.606], [1.638, 6.504, 6.651], [8.4, 4.247, 10.606], [0.832, 1.813, 12.476], [6.98, 4.876, 11.097], [9.27, 1.555, 6.323], [6.573, 7.714, 5.58], [1.968, 6.746, 10.79], [0.367, 1.914, 6.046], [4.869, 4.063, 5.395], [8.083, 9.974, 13.966], [4.868, 2.918, 7.729], [9.285, 6.987, 6.041], [3.149, 9.836, 8.598], [5.805, 1.678, 12.64], [9.59, 3.572, 8.367], [6.321, 9.27, 5.108], [1.362, 1.548, 13.988], [9.541, 9.507, 7.949], [0.045, 8.006, 15.219], [3.066, 2.214, 5.807], [3.559, 5.012, 12.343], [0.346, 6.641, 5.649], [4.666, 2.484, 20.056], [8.417, 2.553, 20.053], [1.904, 8.915, 17.614], [3.086, 0.722, 22.461], [9.54, 4.487, 16.644], [8.335, 9.813, 21.982], [6.634, 5.628, 18.518], [6.584, 7.408, 23.995], [1.11, 9.59, 15.9], [7.746, 2.564, 15.565], [9.984, 1.344, 20.44], [6.335, 2.768, 17.097], [10.085, 5.969, 22.472], [3.081, 4.595, 23.946], [8.339, 3.305, 23.568], [4.847, 9.354, 18.408], [4.837, 8.556, 23.566], [6.62, 1.445, 20.375], [1.337, 7.085, 22.18], [4.834, 1.84, 22.175], [4.836, 7.088, 22.177], [3.083, 9.846, 23.929], [4.869, 6.632, 18.317], [8.467, 8.054, 19.961], [6.694, 10.495, 16.544], [2.942, 8.842, 19.952], [9.996, 10.497, 16.398], [10.299, 8.758, 19.947], [10.084, 7.408, 23.995], [3.086, 5.968, 22.472], [4.955, 1.459, 18.344], [1.303, 2.214, 19.938], [6.572, 8.942, 20.156], [8.078, 4.343, 19.238], [6.585, 5.972, 22.469], [3.052, 10.355, 18.425], [10.089, 2.155, 23.988], [2.923, 3.49, 19.799], [8.336, 8.559, 23.567], [6.534, 6.417, 20.38], [8.34, 4.564, 21.989], [1.34, 1.839, 22.17], [1.331, 9.811, 21.982], [5.442, 3.911, 18.821], [6.588, 9.851, 23.938], [3.127, 6.336, 20.34], [4.841, 9.812, 21.983], [10.09, 4.597, 23.946], [1.351, 7.573, 19.812], [3.086, 2.152, 23.995], [9.444, 10.385, 11.681], [10.41, 3.383, 19.003], [4.831, 4.561, 21.989], [4.835, 3.304, 23.57], [2.946, 0.644, 16.375], [6.586, 4.598, 23.94], [6.551, 10.424, 18.626], [4.776, 7.883, 19.95], [9.855, 5.283, 18.441], [3.156, 1.016, 20.316], [8.334, 7.088, 22.178], [10.087, 0.72, 22.462], [6.585, 2.158, 23.991], [1.336, 8.555, 23.566], [6.585, 0.722, 22.463], [3.088, 7.405, 23.998], [10.085, 9.849, 23.937], [8.337, 1.839, 22.175], [1.241, 6.146, 18.294], [1.375, 1.16, 18.356], [1.338, 3.304, 23.568], [1.336, 4.56, 21.987], [4.34, 2.926, 11.926], [8.115, 7.117, 15.066], [1.809, 5.02, 14.543], [2.894, 2.228, 14.201], [9.922, 2.214, 16.883], [6.692, 4.554, 12.62], [2.989, 3.456, 16.706], [1.477, 10.452, 14.148], [7.895, 1.839, 18.22], [8.057, 4.758, 14.892], [6.577, 4.715, 16.638], [8.349, 6.778, 18.259], [8.33, 9.06, 16.229], [6.917, 1.156, 10.132], [6.598, 1.03, 14.447], [3.232, 5.074, 18.371], [10.05, 6.26, 20.348], [8.238, 9.369, 18.387]]}, "structure_after_r2SCAN": {"cell_angstrom": [10.5, 10.5, 29.0], "elements": "O O Si O O O O O O Si Si O Si Si Si O O O Si O O O Si O O O Si Si O O Si O O O Si O Si O O Si O O O O O Si O Si O Si Si O O Si Si Si O O O O O Si O O O O Si Si O O O O Hf Hf O Hf O O Hf O Hf O O Hf Hf O Hf O Hf O O O O O O Hf O O O O O Hf O Hf O O Hf Hf O O Hf O O O O O O O O O Hf O O O O Hf O O Hf Hf Hf O O Hf O Hf Hf O O O O O Hf O Sm O Rb O Sm O O O O Sm O O Sm Rb Sm Sm O O", "tags": "100001000111110101000100000111101001000111011101100111001001000100101010111212121111222121222211111122111121212122212122121122121111222222221122111111111111111111", "positions_angstrom": [[5.652, 4.213, 10.045], [2.27, 1.735, 8.192], [4.449, 5.534, 5.995], [8.019, 7.15, 5.002], [8.524, 3.012, 6.227], [0.531, 4.533, 10.269], [5.318, 6.712, 5.254], [0.569, 9.319, 8.442], [6.514, 10.289, 7.492], [2.668, 0.735, 9.446], [9.397, 6.99, 13.888], [5.8, 8.641, 9.504], [0.044, 0.946, 11.156], [3.21, 2.025, 15.662], [6.81, 8.898, 8.31], [1.291, 0.4, 10.295], [5.598, 1.404, 5.629], [8.319, 9.079, 8.937], [6.651, 0.181, 5.894], [6.735, 7.722, 7.2], [9.37, 0.597, 7.646], [4.836, 2.069, 15.471], [8.494, 4.187, 7.339], [1.124, 5.967, 8.118], [9.398, 8.479, 6.693], [2.342, 7.92, 6.971], [1.857, 1.486, 6.604], [9.699, 3.659, 9.972], [3.738, 1.439, 10.374], [9.322, 7.885, 12.517], [8.47, 9.245, 12.407], [7.057, 4.287, 8.04], [6.938, 6.461, 10.604], [2.818, 5.676, 5.901], [5.484, 4.293, 8.384], [0.301, 2.205, 14.886], [4.62, 2.615, 6.127], [8.17, 0.663, 5.458], [8.886, 5.684, 6.923], [6.059, 7.792, 10.877], [9.668, 5.46, 13.548], [6.966, 8.851, 11.748], [1.88, 10.378, 6.373], [3.169, 5.109, 9.815], [9.71, 2.099, 10.376], [1.591, 5.605, 9.651], [4.791, 5.529, 7.59], [3.36, 6.146, 11.195], [4.558, 7.284, 11.28], [1.972, 9.331, 7.606], [1.638, 6.504, 6.651], [8.345, 4.279, 10.584], [0.713, 1.835, 12.331], [6.902, 4.882, 11.025], [9.27, 1.555, 6.323], [6.573, 7.714, 5.58], [1.878, 6.811, 10.757], [0.367, 1.914, 6.046], [4.869, 4.063, 5.395], [8.119, 9.836, 13.856], [4.868, 2.918, 7.729], [9.285, 6.987, 6.041], [3.149, 9.836, 8.598], [5.78, 1.709, 12.513], [9.59, 3.572, 8.367], [6.321, 9.27, 5.108], [1.208, 1.46, 13.82], [9.541, 9.507, 7.949], [-0.047, 7.765, 14.92], [3.066, 2.214, 5.807], [3.429, 5.161, 12.431], [0.346, 6.641, 5.649], [4.35, 2.427, 19.824], [8.093, 2.526, 19.861], [1.658, 8.826, 17.333], [2.743, 0.642, 22.226], [9.348, 4.392, 16.419], [7.993, 9.733, 21.748], [6.315, 5.609, 18.281], [6.242, 7.328, 23.761], [0.913, 9.408, 15.59], [7.503, 2.404, 15.458], [9.647, 1.3, 20.21], [6.054, 2.76, 16.929], [9.743, 5.889, 22.238], [2.739, 4.515, 23.711], [7.996, 3.224, 23.334], [4.503, 9.338, 18.252], [4.494, 8.476, 23.332], [6.285, 1.409, 20.179], [0.994, 7.005, 21.945], [4.492, 1.76, 21.941], [4.493, 7.007, 21.943], [2.741, 9.766, 23.694], [4.577, 6.641, 18.078], [8.161, 8.006, 19.801], [6.426, 10.157, 16.387], [2.579, 8.784, 19.734], [9.824, 10.266, 16.174], [10.0, 8.691, 19.813], [9.741, 7.327, 23.76], [2.743, 5.888, 22.238], [4.686, 1.433, 18.111], [0.993, 2.167, 19.746], [6.237, 8.866, 19.94], [7.753, 4.292, 18.95], [6.242, 5.892, 22.235], [2.711, 10.282, 18.207], [9.747, 2.075, 23.754], [2.603, 3.432, 19.58], [7.993, 8.479, 23.332], [6.211, 6.337, 20.154], [7.998, 4.484, 21.755], [0.997, 1.759, 21.936], [0.988, 9.731, 21.747], [5.135, 3.894, 18.626], [6.245, 9.771, 23.704], [2.8, 6.28, 20.128], [4.498, 9.732, 21.748], [9.748, 4.517, 23.712], [1.015, 7.481, 19.658], [2.743, 2.072, 23.761], [9.374, 10.345, 11.537], [10.099, 3.365, 18.861], [4.489, 4.481, 21.755], [4.492, 3.224, 23.336], [2.713, 0.546, 16.168], [6.244, 4.518, 23.706], [6.26, 10.351, 18.422], [4.436, 7.848, 19.74], [9.532, 5.224, 18.193], [2.829, 0.959, 20.084], [7.992, 7.008, 21.943], [9.745, 0.64, 22.228], [6.243, 2.078, 23.757], [0.993, 8.475, 23.332], [6.243, 0.642, 22.229], [2.746, 7.325, 23.764], [9.742, 9.769, 23.703], [7.994, 1.759, 21.941], [0.878, 6.131, 18.08], [1.053, 1.135, 18.133], [0.996, 3.224, 23.334], [0.993, 4.48, 21.752], [4.175, 2.955, 11.989], [7.973, 6.963, 14.713], [1.546, 4.96, 14.512], [2.736, 2.141, 14.019], [9.672, 2.032, 16.754], [6.534, 4.541, 12.524], [2.802, 3.343, 16.49], [1.318, 10.358, 13.881], [7.545, 1.766, 18.051], [7.824, 4.599, 14.59], [6.292, 4.679, 16.406], [8.035, 6.794, 17.975], [8.159, 8.744, 16.185], [6.797, 1.215, 10.063], [6.448, 0.778, 14.318], [2.916, 5.043, 18.094], [9.682, 6.192, 20.123], [8.028, 9.416, 18.342]]}, "notes_on_the_results": {"known_limit": "Where our DFT code holds a lanthanide's 4f shell in the core, it uses pslibrary's PAW files with an added f projector. That projector was set by agreement with VASP, so a repeat in VASP isn't wholly independent. "}, "run_times": ["melt and quench of 2 cells with the learned potential PET-MAD, 64 runs (162 atoms): 2,104 to 6,999 s each on 4 vCPUs (AMD EPYC, Intel Xeon).", "r²SCAN relaxation in our DFT code, 127 runs (162 atoms): 196 to 1,359 s each on 16 vCPUs (AMD EPYC, Intel Xeon).", "HSE06 single point in our DFT code, 4 runs (162 atoms): 490 to 1,117 s each on 16 vCPUs (AMD EPYC, Intel Xeon)."]}